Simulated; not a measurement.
{"material": "Na(110) on LaAlO₃(11−20) (rhombohedral perovskite structure)", "family": "metal films on oxides and halides", "design": {"metal": "Na(110)", "substrate": "LaAlO3(11-20)"}, "interface": "Na(110) on LaAlO₃(11−20) (rhombohedral perovskite structure)", "metal_structure": "bcc", "model": "A clean film on a clean face, at 0 K. It is strained to a common cell with at least six of its atoms to a layer, and never to a smaller one or a multiple of that, even where the two lattices match, so it usually meets the face at many different sites. The work of adhesion is the work to part them, or twice the metal's surface energy if that is less. The contact angle follows from it by the Young–Dupré equation.", "method": "r²SCAN+rVV10 with PAW at 450 eV, in the DFT code. The learned potential PET-MAD searched for the face's reconstruction and the film's placing, and DFT relaxed the lowest that it found, with the ceramic's lower half held and the film's outer layers rigid. There is no dipole correction. Each material's crystal and surface energy, and an insulator's band edges, were calculated once beforehand, and aren't among this design's timed runs.", "check_against_measurements": {"summary": "The work of adhesion was compared with published wetting, mostly read at second hand (Harding 1970, Ogino 1973, Li 1992, Gladkikh 2015, and others). Nearly all is of liquid drops, whose works were divided by 0.78, the median ratio of the liquids' measured tensions to the calculated surface energies. On 46 pairs, changes were 0.73 J/m² off, against 0.84 for predicting none, but changes of substrate alone were no better than predicting none, and Fe, Co and Ni on silica came out about 1 J/m² too low. So the least change is supported only for a change of metal. A single contact angle, fitted to all pairs, does better, at 0.60. Pairs that reacted in the laboratory were left out, though some are allowed here, such as Ti on MgO. The angle was not scored, and the height and the barrier are unchecked. Three pairs that were found later, on Y₂O₃ and BaTiO₃, were missed by 0.4 to 0.6 J/m², and leave those figures nearly as they are. Only 16 of the listed crystals were compared, so the rest are unchecked, as are films of Sb, Bi and compounds.", "properties": {"work of adhesion": {"bar": "missed, with an error in a change of 0.73 J/m² where at most 0.45 was allowed, and 73% of signs right where 80% were needed", "least_change_taken_as_resolved": "0.8 J/m²"}}, "failed": {"a work of adhesion's change between two substrates": "an error in a change of 0.68 J/m², against a bar of 0.45 and 0.60 for predicting no change"}}, "known_limit": "The work to part is the strained film's, while the metal's surface energy is the unstrained one. The contact angle, the cap on the work of adhesion and any interface energy therefore mix the two, and may be biased where the strain changes the film's area by over 5%, as it does in this cell. The size of that bias wasn't calculated.", "warnings": ["A barrier below about 1 eV may be no barrier at all, since r²SCAN's Fermi level stops near its own conduction edge, which lies up to 0.8 eV below HSE06's."], "caution": "Some of these results are doubtful; see the notes after them.", "work_of_adhesion_J_per_m2": 0.53, "work_to_part_J_per_m2": 0.58, "work_to_part_before_sides_relax_J_per_m2": 0.77, "work_to_part_by_PET_MAD_J_per_m2": 0.62, "contact_angle_degrees": 0, "metal_surface_energy_J_per_m2": 0.26, "ceramic_surface_energy_mean_of_both_faces_J_per_m2": 1.86, "first_layer_above_highest_ceramic_atom_angstrom": 1.73, "first_layer_to_nearest_ceramic_atom": {"Na–O": {"least_angstrom": 2.28, "mean_angstrom": 2.4}, "Na–La": {"least_angstrom": 3.43, "mean_angstrom": 3.53}, "Na–Al": {"least_angstrom": 3.14, "mean_angstrom": 3.42}}, "in_the_top_angstrom_of_a_cell_of_the_bare_face": "3 O and 2 La", "area_angstrom2": 80.8, "film_principal_strains": [0.0384, 0.0356], "angle_as_laid_between_film_shortest_in_plane_bond_and_face_shortest_repeat_degrees": 19.5, "k_mesh": [4, 3, 1], "electron_barrier_with_HSE06_edges_eV": 0.67, "ceramic_HSE06_gap_on_its_mesh_eV": 5.29, "barrier_range_over_the_middle_atoms_eV": 0.26, "barrier_definition": "The bulk's HSE06 conduction edge, lined up on the electrostatic potential at the slab's middle atoms, less the slab's r²SCAN+rVV10 Fermi level. The range is the span of those atoms' line-ups. That span is between single sites of a thin, relaxed slab, and isn't the mean's error. In 173 test designs the innermost atoms alone moved the mean by at most about 0.25 eV.", "bulk_HSE06_and_r2SCAN_edges_seconds_on_16_CPUs": 36, "crystals": ["LaAlO₃ is indexed in R-3c, with a = 5.353 Å, c = 13.077 Å, as DFT relaxed it. It started from the Crystallography Open Database's entry 1521190, which PET-MAD relaxed first."], "structure_relaxed_by_PET_MAD": {"cell_angstrom": [[-7.564, 0.0, 0.0], [0.027, -10.687, 0.0], [0.0, 0.0, 31.789]], "elements": ["O", "O", "O", "O", "O", "O", "La", "La", "La", "La", "Al", "Al", "Al", "Al", "O", "O", "O", "O", "O", "O", "O", "O", "O", "O", "O", "O", "La", "La", "La", "La", "Al", "Al", "Al", "Al", "O", "O", "O", "O", "O", "O", "O", "O", "O", "O", "O", "O", "La", "La", "La", "La", "Al", "Al", "Al", "Al", "O", "O", "O", "O", "O", "O", "O", "O", "O", "O", "O", "O", "La", "La", "La", "La", "Al", "Al", "Al", "Al", "O", "O", "O", "O", "O", "O", "Na", "Na", "Na", "Na", "Na", "Na", "Na", "Na", "Na", "Na", "Na", "Na", "Na", "Na", "Na", "Na", "Na", "Na", "Na", "Na", "Na", "Na", "Na", "Na"], "positions_angstrom": [[-3.793, -3.673, 5.5], [-3.779, -9.016, 5.5], [-7.539, -1.675, 5.5], [-7.526, -7.019, 5.5], [-1.891, -0.002, 6.412], [-1.878, -5.346, 6.412], [-1.884, -2.674, 6.418], [-1.871, -8.017, 6.418], [-5.666, -2.674, 6.457], [-5.652, -8.018, 6.457], [-0.005, -5.563, 6.594], [-0.018, -0.22, 6.594], [-3.751, -5.128, 6.594], [-3.737, -10.471, 6.594], [-5.66, -5.345, 6.539], [-5.673, -0.001, 6.539], [-3.727, -1.433, 7.615], [-3.713, -6.776, 7.615], [-0.043, -3.914, 7.616], [-0.029, -9.258, 7.616], [-0.064, -1.2, 8.091], [-0.05, -6.543, 8.091], [-3.705, -4.147, 8.091], [-3.692, -9.49, 8.091], [-5.666, -2.672, 9.063], [-5.653, -8.016, 9.063], [-5.66, -5.345, 9.209], [-5.673, -0.001, 9.209], [-1.877, -5.345, 9.22], [-1.891, -0.001, 9.22], [-3.788, -2.667, 9.187], [-3.774, -8.01, 9.187], [-7.544, -2.679, 9.187], [-7.531, -8.022, 9.187], [-1.884, -2.672, 9.292], [-1.871, -8.016, 9.292], [-7.448, -4.082, 10.464], [-7.434, -9.426, 10.464], [-3.884, -1.261, 10.464], [-3.871, -6.605, 10.464], [-7.454, -1.411, 10.614], [-7.441, -6.754, 10.614], [-3.878, -3.933, 10.614], [-3.864, -9.277, 10.614], [-1.891, -0.005, 11.833], [-1.877, -5.345, 11.82], [-1.882, -2.681, 11.803], [-1.872, -8.006, 11.803], [-5.669, -2.677, 11.818], [-5.65, -8.008, 11.819], [-7.536, -5.344, 11.882], [-7.548, 0.002, 11.868], [-3.781, -5.346, 11.883], [-3.771, -10.691, 11.868], [-5.659, -5.35, 12.034], [-5.673, -0.002, 12.023], [-3.715, -1.452, 13.034], [-3.694, -6.803, 13.032], [-0.054, -3.895, 13.036], [-0.045, -9.245, 13.042], [-3.721, -4.112, 13.486], [-3.719, -9.464, 13.478], [-0.031, -1.238, 13.472], [-0.036, -6.588, 13.487], [-5.67, -2.665, 14.599], [-5.643, -8.037, 14.591], [-5.658, -5.347, 14.611], [-5.672, -0.001, 14.547], [-1.875, -5.345, 14.638], [-1.888, -0.001, 14.543], [-3.758, -2.508, 14.487], [-3.751, -7.837, 14.493], [0.002, -2.856, 14.495], [0.006, -8.185, 14.496], [-1.868, -2.655, 14.72], [-1.888, -8.05, 14.73], [-7.53, -4.259, 15.673], [-7.518, -9.577, 15.689], [-3.795, -1.116, 15.68], [-3.786, -6.43, 15.664], [-7.527, -5.126, 17.788], [-11.312, -5.58, 17.78], [-9.29, -8.398, 17.172], [-9.562, -13.01, 17.154], [-5.972, -8.488, 17.241], [-12.892, -12.95, 17.204], [-5.88, -3.747, 20.531], [-9.731, -3.71, 20.509], [-8.477, -7.314, 20.487], [-7.298, -10.979, 20.116], [-12.284, -7.386, 20.53], [-11.066, -10.776, 20.104], [-7.189, -5.559, 23.312], [-10.971, -5.559, 23.312], [-9.701, -9.122, 23.312], [-8.432, -12.684, 23.312], [-5.919, -9.122, 23.312], [-12.214, -12.684, 23.312], [-5.933, -3.778, 26.289], [-9.715, -3.778, 26.289], [-8.445, -7.34, 26.289], [-7.176, -10.903, 26.289], [-12.227, -7.34, 26.289], [-10.957, -10.903, 26.289]]}, "structure_relaxed_by_DFT": {"cell_angstrom": [[-7.564, 0.0, 0.0], [0.027, -10.687, 0.0], [0.0, 0.0, 31.789]], "elements": ["O", "O", "O", "O", "O", "O", "La", "La", "La", "La", "Al", "Al", "Al", "Al", "O", "O", "O", "O", "O", "O", "O", "O", "O", "O", "O", "O", "La", "La", "La", "La", "Al", "Al", "Al", "Al", "O", "O", "O", "O", "O", "O", "O", "O", "O", "O", "O", "O", "La", "La", "La", "La", "Al", "Al", "Al", "Al", "O", "O", "O", "O", "O", "O", "O", "O", "O", "O", "O", "O", "La", "La", "La", "La", "Al", "Al", "Al", "Al", "O", "O", "O", "O", "O", "O", "Na", "Na", "Na", "Na", "Na", "Na", "Na", "Na", "Na", "Na", "Na", "Na", "Na", "Na", "Na", "Na", "Na", "Na", "Na", "Na", "Na", "Na", "Na", "Na"], "positions_angstrom": [[-3.793, -3.673, 5.5], [-3.779, -9.016, 5.5], [-7.539, -1.675, 5.5], [-7.526, -7.019, 5.5], [-1.891, -0.002, 6.412], [-1.878, -5.346, 6.412], [-1.884, -2.674, 6.418], [-1.871, -8.017, 6.418], [-5.666, -2.674, 6.457], [-5.652, -8.018, 6.457], [-0.005, -5.563, 6.594], [-0.018, -0.22, 6.594], [-3.751, -5.128, 6.594], [-3.737, -10.471, 6.594], [-5.66, -5.345, 6.539], [-5.673, -0.001, 6.539], [-3.727, -1.433, 7.615], [-3.713, -6.776, 7.615], [-0.043, -3.914, 7.616], [-0.029, -9.258, 7.616], [-0.064, -1.2, 8.091], [-0.05, -6.543, 8.091], [-3.705, -4.147, 8.091], [-3.692, -9.49, 8.091], [-5.666, -2.672, 9.063], [-5.653, -8.016, 9.063], [-5.66, -5.345, 9.209], [-5.673, -0.001, 9.209], [-1.877, -5.345, 9.22], [-1.891, -0.001, 9.22], [-3.788, -2.667, 9.187], [-3.774, -8.01, 9.187], [-7.544, -2.679, 9.187], [-7.531, -8.022, 9.187], [-1.884, -2.672, 9.292], [-1.871, -8.016, 9.292], [-7.448, -4.082, 10.464], [-7.434, -9.426, 10.464], [-3.884, -1.261, 10.464], [-3.871, -6.605, 10.464], [-7.454, -1.411, 10.614], [-7.441, -6.754, 10.614], [-3.878, -3.933, 10.614], [-3.864, -9.277, 10.614], [-1.89, -0.0, 11.783], [-1.877, -5.344, 11.771], [-1.885, -2.68, 11.859], [-1.867, -8.009, 11.86], [-5.665, -2.678, 11.868], [-5.652, -8.01, 11.869], [-7.539, -5.349, 11.895], [-7.55, -0.002, 11.885], [-3.778, -5.34, 11.894], [-3.766, -10.686, 11.885], [-5.658, -5.345, 12.02], [-5.672, -0.001, 12.009], [-3.706, -1.466, 13.022], [-3.688, -6.813, 13.013], [-0.063, -3.877, 13.013], [-0.046, -9.224, 13.024], [-3.703, -4.113, 13.428], [-3.704, -9.47, 13.429], [-0.048, -1.22, 13.427], [-0.051, -6.578, 13.428], [-5.675, -2.65, 14.492], [-5.64, -8.039, 14.49], [-5.656, -5.347, 14.636], [-5.671, -0.001, 14.576], [-1.874, -5.346, 14.664], [-1.888, -0.003, 14.593], [-3.759, -2.527, 14.498], [-3.752, -7.853, 14.486], [0.001, -2.838, 14.486], [0.008, -8.164, 14.501], [-1.862, -2.638, 14.652], [-1.889, -8.055, 14.654], [-7.526, -4.244, 15.639], [-7.512, -9.579, 15.662], [-3.801, -1.113, 15.661], [-3.784, -6.447, 15.64], [-7.503, -5.006, 17.786], [-11.33, -5.684, 17.79], [-9.281, -8.378, 17.127], [-9.588, -13.015, 17.122], [-6.07, -8.531, 17.302], [-12.801, -12.889, 17.253], [-5.843, -3.711, 20.508], [-9.756, -3.657, 20.429], [-8.552, -7.286, 20.394], [-7.376, -11.037, 19.975], [-12.401, -7.358, 20.53], [-11.112, -10.672, 19.989], [-7.193, -5.557, 23.256], [-10.975, -5.557, 23.256], [-9.706, -9.119, 23.256], [-8.436, -12.681, 23.256], [-5.924, -9.119, 23.256], [-12.218, -12.681, 23.256], [-5.937, -3.776, 26.232], [-9.719, -3.776, 26.232], [-8.449, -7.338, 26.232], [-7.18, -10.9, 26.232], [-12.231, -7.338, 26.232], [-10.962, -10.9, 26.232]]}, "work_of_adhesion_is_capped": "The calculated work to part is larger than the metal's own work of cohesion, so the work of adhesion is the latter. The work to part is the interface's, and a margin of under about 0.1 J/m² doesn't settle which would break first.", "notes_on_the_results": {"warnings": ["The first layer's atoms have moved sideways against one another by 0.6 Å in rms, so that layer has turned or rearranged under the rest of the film, and the results are for that structure. In PET-MAD this placing takes 0.62 J/m² to part, against a median of 0.62 for all 16."]}, "run_times": ["search of a film's placings with PET-MAD (104 atoms): 92 s on 16 vCPUs (AMD EPYC).", "r²SCAN+rVV10 relaxation of a slab, 5 runs (24 to 104 atoms): 16 to 347 s each on 16 vCPUs (AMD EPYC, Intel Xeon).", "r²SCAN+rVV10 levels of a slab (104 atoms): 103 s on 16 vCPUs (Intel Xeon)."]}